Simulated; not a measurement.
{"formula": "Sr4InGe3", "space_group": "Pmm2", "property": "optical response and colour of a metal", "method": {"name": "r²SCAN", "program": "dft", "known_error": "In our tests on 21 metals, its reflectance near 633 nm missed the measured one by 4 percentage points in the median, but by 19 to 28 in copper, TiN and AuAl₂, and in an earlier test by 38 in VN."}, "notes": ["The spectrum is that of independent particles, without local fields or spin–orbit coupling. The free electrons' damping isn't calculated, but taken as 0.1 eV. The transitions between bands are smeared by 0.1 eV, and their lifetimes, which would smooth peaks and dips, are left out.", "A reflectance is a flat surface's at normal incidence, and the colour is that of its mirror reflection in daylight. They and ε are means over polarisations. The film is free-standing and has that mean ε, and the sunlight is AM1.5G. The sphere is far smaller than the wavelength, and a value for a range is a mean over photon energy.", "The lowest plasmon is taken as the first energy at which ε₁ rises through zero with an ε₂ under 2, or under 5 if that zero is sharp. The strongest peak of energy loss can lie far higher. Over 8 eV ε₁ often grazes zero, so the plasmon can be many eV wide, and another zero could have counted. Its energy hasn't been tested against measurement."], "structure": {"cell": {"a": 4.343, "b": 4.842, "c": 11.672}, "sites": [["Sr", "1a", 0, 0, 0], ["Sr", "1b", 0, 0.5, 0.4846], ["Sr", "1c", 0.5, 0, 0.2644], ["Sr", "1d", 0.5, 0.5, 0.7697], ["In", "1a", 0, 0, 0.6961], ["Ge", "1b", 0, 0.5, 0.1977], ["Ge", "1c", 0.5, 0, 0.549], ["Ge", "1d", 0.5, 0.5, 0.0626]], "relaxed_in": "r²SCAN", "starting_structure": "a calculated one, made by putting other elements into a structure from the Materials Project or the Crystallography Open Database and relaxing it with the learned potential PET-OMat"}, "values": {"unscreened_plasma_energy_of_free_electrons_eV": 2.26, "least_unscreened_plasma_energy_over_polarisations_eV": 0.58, "polarisation_of_plasmon_and_onset": "along b", "lowest_plasmon_eV": 11.53, "interband_onset_eV": null, "reflectance_percent": {"450 nm": 46, "550 nm": 43, "633 nm": 38, "650 nm": 37}, "permittivity_at_633_nm": {"ε1": 11, "ε2": 12}, "interband_ε2": {"0.5 eV": 11, "0.75 eV": 6.9, "1 eV": 8.6, "1.25 eV": 6.7, "1.5 eV": 9.2, "2 eV": 12, "3 eV": 11, "5 eV": 5.3}, "colour_CIELAB": {"L*": 71, "a*": -4, "b*": -4, "C*": 5}, "sunlight_absorbed_by_an_opaque_piece_percent": 59, "daylight_through_a_10_nm_film_percent": 29, "width_of_hyperbolic_range_eV": 0.6, "absorption_of_a_small_sphere_in_water_um2_per_um3": {"400 to 700 nm": 12, "700 to 1350 nm": 6.2}, "mean_interband_ε2_from_800_to_2500_nm": 8.0}, "ground_state": {"method": "r²SCAN", "program": "dft", "energy_above_hull_meV_per_atom": 3, "magnetic_order": "none"}, "notes_on_the_results": {"notes": ["The free electrons' plasma energy is 2.26 eV (2.4 along a, 3.0 along b and 0.6 along c). The plasmon is given for light polarised along b, where the crystal conducts best. That polarisation's ε₁ first rises through zero at 1.08 eV, but with an ε₂ of 3.7 that is too damped to count as a plasmon. With such a loss a zero counts only if its width is under a fifth of its energy, and this one's width is 0.35 eV. The lowest zero that is sharp, or has little loss, is the plasmon at 11.53 eV.", "Up to 8 eV, the mean ε₂ of the transitions between bands has local peaks of 12 at 0.4 eV and 16 at 2.4 eV. For light polarised along b, the ε₂ of the transitions between bands is already over 1 at 0.3 eV, the lowest energy that is looked at, so no onset is given. A clear window, in which it stays under 1 just above the plasmon, is looked for only where the plasmon lies under 5 eV.", "At 633 nm, by axis, ε is 12 + 24i along a, 5.9 + 4.4i along b and 14 + 8.5i along c. Depending on the polarisation, it reflects 52% along a, 24% along b and 38% along c, a contrast of 28 points.", "Between 0.5 and 5 eV, a small sphere of it in water absorbs with its most prominent peak at 0.98 eV, where its cross-section for each volume is 9.7 μm² per μm³ and ε is −2.4 + 4.2i for the polarisation that absorbs most. By 5 eV that cross-section has risen further, to 87. The sphere's plasmon needs ε₁ near −3.5 and a small ε₂.", "From 0.3 eV, the lowest energy that is looked at, to 0.90 eV the crystal is hyperbolic: ε₁ is negative for one polarisation and positive for another, and in both larger in size than ε₂. The loss matters least at 0.60 eV, where ε is 5.0 + 10i along a, −21 + 14i along b and 16 + 6.8i along c. Its upper end is set by the negative ε₁, and just beyond it ε is −4.5 + 4.7i along b."]}, "run_times": {"this_property": ["r²SCAN single point with independent-particle optics (8 atoms, 240 k-points, 120-point k-mesh for the optics, 135 bands, k·p interpolation between the k-points): 1.7 min on 4 vCPUs (AMD EPYC)."]}}